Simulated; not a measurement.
{"formula": "MgSiN2", "space_group": "Pna2_1", "property": "Bader charges", "method": {"name": "r²SCAN, with Bader's analysis of the density", "program": "our DFT code", "known_error": "In our tests on over 100 crystals, our DFT code's and VASP's mean charges of an element differed by 0.01 e in the median, and by about 0.3 e at most, in perchlorates, where our DFT code's match a calculation with all the electrons."}, "notes": ["A Bader charge is not an oxidation state: in a salt it's usually smaller, and in an alloy it also counts how the atoms share the space.", "Our own script averages the atoms' charges, and gives any maximum of the density on a bond between two like atoms of a non-metal or metalloid to those atoms.", "The remaining notes are on the crystal's structure and ground state.", "The gap in r²SCAN is typically 20 to 30% too narrow, by our tests."], "caution": "The crystal's structure or ground state is in some doubt; see the notes after the results.", "structure": {"cell": {"a": 5.271, "b": 6.454, "c": 4.985}, "sites": [["Mg", "4a", 0.0846, 0.1228, 0], ["Si", "4a", 0.0701, 0.6255, 0.0124], ["N", "4a", 0.0484, 0.5953, 0.3594], ["N", "4a", 0.1094, 0.1557, 0.423]], "relaxed_in": "r²SCAN", "starting_structure": "a calculated one from the Materials Project"}, "values": {"mean_charges_e": {"Mg": 1.7, "Si": 3.17, "N": -2.44}, "mean_basin_volumes_Å3": {"Mg": 5.2, "Si": 3.2, "N": 17.0}}, "ground_state": {"method": "r²SCAN", "program": "our DFT code", "energy_above_hull_meV_per_atom": 0, "magnetic_order": "none"}, "notes_on_the_results": {"notes": ["The remaining notes are on the crystal's structure and ground state.", "Learned potentials relaxed some other structures of this formula and put them higher, and DFT didn't calculate them, so one may still be lower."]}, "run_times": {"this_property": ["Our DFT code, r²SCAN single point with Bader charges (16 atoms, 240 k-points): 15 s on 4 vCPUs (AMD EPYC)."]}}